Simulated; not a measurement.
{"formula": "Tl3V5O14", "space_group": "P31m", "property": "Raman spectrum", "method": {"name": "harmonic modes at Γ, from force constants, Born charges and Raman tensors by perturbation theory in r²SCAN, with Placzek's formula for a powder's areas at 532 nm and 300 K, off resonance", "program": "The DFT code, with our own scripts for the modes, their symmetries and their areas", "known_error": "In our tests on 40 insulators, half of 110 measured Raman lines were met within 1.4%, and nine in ten within 7%; the line of largest area was the one that is measured strongest in 8 of 10 crystals (whose spectra we took from memory), and no efficiency was set against a measured one."}, "notes": ["Strongest means of largest area. Widths aren't calculated, and a narrow line may stand taller.", "Only a few kinds of bond are examined in naming a mode's motion, so it may also stretch others.", "The vibrations are calculated without spin–orbit coupling, which can shift them with such heavy atoms.", "Stability away from Γ wasn't calculated.", "The remaining notes are on the crystal's structure and ground state.", "In our tests on thirteen oxides of pentavalent V, the gap in r²SCAN was from 13% narrower than the measured one to 30% wider, and more often wider."], "caution": "Some of these results are doubtful; see the notes after them.", "values": {"lines_allowed_by_symmetry": 33, "strongest_line_cm-1": 377, "strongest_line_percent_of_area": 10, "strongest_line_efficiency_1e-9_per_cm_per_sr": 450, "total_efficiency_1e-9_per_cm_per_sr": 4400, "lines": [{"frequency_cm-1": 32, "symmetry": "A1", "area_percent_of_strongest": null, "kinetic_energy_and_motion": "Tl 99%"}, {"frequency_cm-1": 36, "symmetry": "E", "area_percent_of_strongest": null, "kinetic_energy_and_motion": "Tl 90%"}, {"frequency_cm-1": 47, "symmetry": "E", "area_percent_of_strongest": null, "kinetic_energy_and_motion": "Tl 97%"}, {"frequency_cm-1": 53, "symmetry": "E", "area_percent_of_strongest": 10, "kinetic_energy_and_motion": "Tl 53%, V 25%, O 22%"}, {"frequency_cm-1": 67, "symmetry": "A1", "area_percent_of_strongest": 29, "kinetic_energy_and_motion": "O 43%, Tl 31%, V 26%"}, {"frequency_cm-1": 80, "symmetry": "E", "area_percent_of_strongest": 57, "kinetic_energy_and_motion": "O 70%, V 27%"}, {"frequency_cm-1": 88, "symmetry": "A1", "area_percent_of_strongest": 3, "kinetic_energy_and_motion": "O 64%, V 23%"}, {"frequency_cm-1": 111, "symmetry": "E", "area_percent_of_strongest": 91, "kinetic_energy_and_motion": "O 84%, V 16%"}, {"frequency_cm-1": 144, "symmetry": "E", "area_percent_of_strongest": 33, "kinetic_energy_and_motion": "O 78%, V 22%"}, {"frequency_cm-1": 163, "symmetry": "E", "area_percent_of_strongest": 21, "kinetic_energy_and_motion": "O 65%, V 35%"}, {"frequency_cm-1": 204, "symmetry": "A1", "area_percent_of_strongest": 17, "kinetic_energy_and_motion": "O 54%, V 46%"}, {"frequency_cm-1": 220, "symmetry": "E", "area_percent_of_strongest": 2, "kinetic_energy_and_motion": "O 80%, V 19%"}, {"frequency_cm-1": 238, "symmetry": "E", "area_percent_of_strongest": 13, "kinetic_energy_and_motion": "O 85%, V 15%"}, {"frequency_cm-1": 279, "symmetry": "A1", "area_percent_of_strongest": "<1", "kinetic_energy_and_motion": "O 96%"}, {"frequency_cm-1": 296, "symmetry": "E", "area_percent_of_strongest": 3, "kinetic_energy_and_motion": "O 81%, V 19%"}, {"frequency_cm-1": 300, "symmetry": "E", "area_percent_of_strongest": 78, "kinetic_energy_and_motion": "O 64%, V 36%"}, {"frequency_cm-1": 340, "symmetry": "E", "area_percent_of_strongest": 9, "kinetic_energy_and_motion": "O 82%, V 18%"}, {"frequency_cm-1": 343, "symmetry": "E", "area_percent_of_strongest": 38, "kinetic_energy_and_motion": "O 84%, V 16%"}, {"frequency_cm-1": 360, "symmetry": "E", "area_percent_of_strongest": 13, "kinetic_energy_and_motion": "O 80%, V 20%"}, {"frequency_cm-1": 366, "symmetry": "A1", "area_percent_of_strongest": 3, "kinetic_energy_and_motion": "O 88%"}, {"frequency_cm-1": 377, "symmetry": "E", "area_percent_of_strongest": 100, "kinetic_energy_and_motion": "O 82%, V 18%"}, {"frequency_cm-1": 417, "symmetry": "E", "area_percent_of_strongest": 50, "kinetic_energy_and_motion": "O 72%, V 28%"}, {"frequency_cm-1": 429, "symmetry": "A1", "area_percent_of_strongest": 20, "kinetic_energy_and_motion": "O 67%, V 33%"}, {"frequency_cm-1": 467, "symmetry": "E", "area_percent_of_strongest": 40, "kinetic_energy_and_motion": "V 52%, O 48%"}, {"frequency_cm-1": 483, "symmetry": "A1", "area_percent_of_strongest": 26, "kinetic_energy_and_motion": "O 69%, V 31%"}, {"frequency_cm-1": 507, "symmetry": "A1", "area_percent_of_strongest": 40, "kinetic_energy_and_motion": "O 58%, V 42%"}, {"frequency_cm-1": 649, "symmetry": "E", "area_percent_of_strongest": 44, "kinetic_energy_and_motion": "O 76%, V 24%; stretches V–O"}, {"frequency_cm-1": 705, "symmetry": "E", "area_percent_of_strongest": 89, "kinetic_energy_and_motion": "O 60%, V 40%; stretches V–O"}, {"frequency_cm-1": 868, "symmetry": "A1", "area_percent_of_strongest": 31, "kinetic_energy_and_motion": "O 85%, V 15%; stretches V–O"}, {"frequency_cm-1": 893, "symmetry": "E", "area_percent_of_strongest": 3, "kinetic_energy_and_motion": "O 81%, V 19%; stretches V–O"}, {"frequency_cm-1": 946, "symmetry": "A1", "area_percent_of_strongest": 27, "kinetic_energy_and_motion": "O 82%, V 18%; stretches V–O"}, {"frequency_cm-1": 998, "symmetry": "E", "area_percent_of_strongest": 6, "kinetic_energy_and_motion": "O 77%, V 23%; stretches V–O"}, {"frequency_cm-1": 1008, "symmetry": "A1", "area_percent_of_strongest": 78, "kinetic_energy_and_motion": "O 75%, V 25%; stretches V–O"}], "optical_modes_by_where_symmetry_allows_them": {"Raman and infrared": "12A1 + 21E", "neither Raman nor infrared": "9A2"}, "mean_electronic_permittivity": 4.96}, "structure": {"cell": {"a": 8.685, "c": 5.183}, "sites": [["Tl", "3c", 0.3889, 0, 0], ["V", "2b", "1/3", "2/3", 0.4713], ["V", "3c", 0.7719, 0, 0.4792], ["O", "2b", "1/3", "2/3", 0.7857], ["O", "3c", 0.1676, 0, 0.409], ["O", "3c", 0.7539, 0, 0.7856], ["O", "6d", 0.1688, 0.7072, 0.3558]], "relaxed_in": "r²SCAN", "starting_structure": "a measured one from the Crystallography Open Database"}, "ground_state": {"method": "r²SCAN", "program": "dft", "energy_above_hull_meV_per_atom": 0, "magnetic_order": "none"}, "notes_on_the_results": {"notes": ["Its lines under 50 cm⁻¹ aren't counted among the strongest, in the shares or in the efficiencies. They lie close to the laser's own line, and their areas go nearly as the inverse square of an unsure frequency. As calculated, and in percent of the strongest line above 50 cm⁻¹, those areas are 20 at 32, 7 at 36 and 4 at 47 cm⁻¹.", "The line at 111 cm⁻¹ is 91% as strong as the strongest, so a small error could make them change places.", "For the three strongest lines above 50 cm⁻¹, the sites with at least 15% of the kinetic energy are: O4 (42%) and O2 (33%) in the E line at 377 cm⁻¹; O3 (32%), O1 (18%), O4 (18%) and O2 (16%) in the E line at 111 cm⁻¹; O4 (55%) and V1 (36%) in the E line at 705 cm⁻¹. An element's sites are numbered in the structure's order.", "With a least direct gap of only 2.11 eV in r²SCAN, the Raman strengths are rough, and in our test a gap of 1.2 eV gave ZnO the wrong strongest line. They grow fast as a gap narrows, so any error in the gap shows in them, and a laser of 2.33 eV that is near the real gap, or above it, gives other strengths, by resonance.", "Polar modes are given at their transverse frequencies, with only the Raman area that is scattered within about 15 cm⁻¹ of those. Their longitudinal and oblique waves scatter at other frequencies, up to 1050 cm⁻¹, and are left out of the lines, the total and the shares."]}, "run_times": {"this_property": ["r²SCAN DFPT Γ-point phonons, permittivity and Born charges with their ground state (22 atoms, 54 k-points, further k-points of its own for the field's response): 93 s on 16 vCPUs (AMD EPYC).", "r²SCAN DFPT Γ-point phonons with their ground state (22 atoms, 225 k-points): 1.7 min on 16 vCPUs (AMD EPYC).", "r²SCAN DFPT Raman tensors and χ⁽²⁾ with their ground state (22 atoms, 45 k-points, further k-points of its own for the field's response): 46 s on 16 vCPUs (AMD EPYC).", "Together these used 65 vCPU-minutes."]}}